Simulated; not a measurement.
{"formula": "TaSi2", "space_group": "P6_222", "property": "dilute substitutional solute", "of": {"solute": "P"}, "method": {"name": "r²SCAN supercell, relaxed in a fixed cell and corrected for its strain", "program": "dft", "known_error": "In pure non-magnetic metals, plain r²SCAN missed 22 measured heats of solution by 0.13 eV on average and up to 0.5, 32 changes of volume by 0.6 Å³ and up to 3.8, with transition metals' the worst, and 18 bindings with a vacancy by 0.07 eV and up to 0.2, and all three heats at saturation were 0.3 to 0.7 eV too high; no compound was checked."}, "notes": ["One atom of P took the place of one of Si or Ta in a supercell of 72 atoms that repeats every 9.6 Å, and the atoms were relaxed in the fixed cell. Each of two unlike sites was calculated.", "No site between the atoms was calculated. Each relaxation kept its starting symmetry, so a lower form with less would have been missed. Zero-point motion and the entropy of vibrations are left out.", "The values leave out spin–orbit coupling."], "structure": {"cell": {"a": 4.78, "c": 6.555}, "sites": [["Ta", "3c", 0.5, 0, 0], ["Si", "6i", 0.1583, 0.3166, 0]], "relaxed_in": "r²SCAN", "starting_structure": "a calculated one from the Materials Project"}, "values": {"replaces": "Si", "heat_of_solution_from_its_element_eV": -0.19, "chemical_potential_of_the_replaced_atom_for_that_heat_from_its_element_eV": -0.22, "heat_of_solution_at_saturation_eV": 0.7, "change_of_volume_Å3_per_solute_atom": -1.1, "strongest_binding_with_a_neighbouring_vacancy_that_is_not_rare_at_that_chemical_potential_eV": 0.45, "that_vacancy_is_of": "Si"}, "ground_state": {"method": "r²SCAN", "program": "dft", "energy_above_hull_meV_per_atom": 0, "magnetic_order": "none"}, "notes_on_the_results": {"notes": ["Its heat of solution on Si is −0.19 eV, counted from black P (space group Cmce; measured enthalpies usually start from red P or else from white P, which lies higher), so dissolving it gives off heat. That is for the growth of the host that favours the solute most, with a chemical potential, counted from the element at 0 K, of −0.22 eV for Si, in equilibrium with solid Ta₅Si₃ from the Materials Project. It would be 4.18 eV on Ta, in the growth that favours each. So those differences aren't site preferences. In a growth in which the host is poorest in Si, the P prefers the site of Si to that of Ta by 4.81 eV. In a growth in which the host is poorest in Ta, the P prefers the site of Si to that of Ta by 4.15 eV. At saturation the heat on Si is 0.70 eV, with chemical potentials, counted from the elements at 0 K, of −0.68 eV for P and 0.00 eV for Si, in equilibrium with elemental Si and solid TaP from the Materials Project. The higher that is, the less dissolves.", "Relaxing moves the nearest atoms: 5 Si by 0.04 Å outwards on average; 5 Ta by 0.04 Å inwards on average. By the cell's stress and the host's bulk modulus, each atom of P would shrink the crystal by 1.1 Å³, or 8% of a mean atom's volume. No moment was put on the solute.", "Its binding energy with a vacancy of Si at 2.55 Å is 0.45 eV, so they attract. There the P, which is on Si, moves 0.10 Å towards the empty site. With other neighbours it is 0.27 eV for Si at 2.83 Å, 0.26 eV for Si at 2.62 Å, 0.18 eV for Ta at 2.73 Å and 0.14 eV for Ta at 2.83 Å, and no more for the rest. Each is counted from the solute and the vacancy in cells of their own, with every cell corrected for its strain. A lone vacancy takes 1.79 eV on Si and 2.57 eV on Ta, in the growth for which the heat of solution is given. A kind that takes over 0.3 eV more than the cheapest is rare, and its binding doesn't count."]}, "run_times": {"this_property": ["Choice of a supercell: 3 s on 16 vCPUs (AMD EPYC).", "r²SCAN single point, 3 runs (9 atoms, 1,440 k-points): 17 to 19 s each on 4 vCPUs (AMD EPYC), summing to 53 s.", "r²SCAN single point, 20 runs: from 60 s (72 atoms, 18 k-points, spin-polarised) to 6.3 min (71 atoms, 180 k-points) on 16 vCPUs, summing to 54 min.", "r²SCAN relaxation in a fixed cell, 20 runs (18 k-points): from 37 s (72 atoms, 4 steps) to 84 s (71 atoms, 6 steps) on 16 vCPUs (AMD EPYC), summing to 19 min.", "Together these used 19 vCPU-hours.", "Its runs, timed or not, include those on the perfect crystal, but not any shared ones behind its elements' energies and its competing phases."]}}